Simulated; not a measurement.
{"formula": "AgAs2O6", "space_group": "C2/c", "property": "magnetic ordering temperature, exchange couplings and magnons", "method": {"name": "r²SCAN fit to collinear orders' energies, with a classical Monte Carlo", "program": "The DFT code and UppASD 6.0.2", "known_error": "Our tests had too few crystals with such spins to give its error."}, "notes": ["The couplings are from the energies of collinear orders, with the relaxed crystal held. 15 runs were made, in cells of up to 36 atoms. The k-meshes have 40 to 75 points.", "The magnons are from linear spin-wave theory without anisotropy.", "The Curie–Weiss temperature is much rougher than an ordering temperature, and can have the wrong sign where couplings compete.", "A coupling's neighbours are the number of such pairs that an atom of its first site has, on average.", "With the same couplings, quantum spins S would have mean-field and Curie–Weiss temperatures (S + 1)/S times as large as these classical ones.", "The remaining notes are on the crystal's structure and ground state.", "r²SCAN can choose the wrong magnetic order, or give one to a crystal that really has none."], "caution": "The crystal's structure or ground state is in some doubt; see the notes after the results.", "structure": {"cell": {"a": 11.279, "b": 9.095, "c": 5.293, "beta": 109.81}, "sites": [["Ag", "4e", 0, 0.1248, 0.25], ["As", "8f", 0.2298, 0.4015, 0.241], ["O", "8f", 0.113, 0.0833, 0.6537], ["O", "8f", 0.1625, 0.497, 0.4467], ["O", "8f", 0.1704, 0.2352, 0.1939]], "relaxed_in": "r²SCAN", "starting_structure": "a calculated one from the Alexandria database"}, "values": {"neel_temperature_K": 31, "mean_field_temperature_K": 98, "curie_weiss_temperature_K": -85, "model_keeps_the_order": true, "magnon_bandwidth_meV": 54, "fastest_magnon_speed_km_per_s": 18, "slowest_magnon_speed_km_per_s": 8.1, "mean_spins_with_what_they_induce_μB": {"Ag": 1.0}, "chief_couplings": [{"pair": "Ag–Ag", "distance_Å": 3.49, "neighbours": 2, "spins": "opposed", "J_meV": -12.2}, {"pair": "Ag–Ag", "distance_Å": 5.29, "neighbours": 2, "spins": "parallel", "J_meV": -0.32}, {"pair": "Ag–Ag", "distance_Å": 5.82, "neighbours": 2, "spins": "parallel", "J_meV": 1.1}, {"pair": "Ag–Ag", "distance_Å": 7.24, "neighbours": 4, "spins": "opposed", "J_meV": 0.16}]}, "ground_state": {"method": "r²SCAN", "program": "dft", "energy_above_hull_meV_per_atom": 84, "magnetic_order": "antiferromagnetic"}, "notes_on_the_results": {"notes": ["They are fitted to E = −Σ J e·e over pairs of unit vectors, so a positive J favours parallel spins. There are 6 couplings, out to 7.4 Å, which take in those of longer bonds. Of the couplings, 2 are too small to tell from none, and taken as none. The fit misses the energies by 0.24 meV per spin, where those energies span 27 meV per spin. Divalent silver is like divalent copper, for which KCuF₃ came out over four times too warm, and it has hardly been tested here.", "All of one atom's couplings add up to: Ag +25.4 meV. In such a sum each counts as positive where it favours this order. In the model, parallel spins lie 24 meV per spin above this order, with the structure held.", "In the model this order is stable against every small turn, so no spiral, canting or other order lies lower.", "The remaining notes are on the crystal's structure and ground state.", "Started from a learned potential's guess instead, DFT relaxes the crystal into another form, with space group C2/c and 14.12 Å³ per atom, which is 9 meV per atom lower.", "The crystal lies 84 meV per atom above another structure of this formula, one from our own calculations in space group C2/c too but with its atoms arranged differently.", "Without a U, the gap in r²SCAN of a compound with moments on an open d shell can be several times too narrow."]}, "run_times": {"this_property": ["r²SCAN single point, 15 runs (spin-polarised): from 8 s (18 atoms, 75 k-points) to 30 s (36 atoms, 40 k-points) on 16 vCPUs, summing to 4.7 min.", "UppASD, classical Heisenberg Monte Carlo temperature scan with the model's ground state and spin waves (4 spins and 20 couplings per cell, supercells of some thousands of spins): 18 s on 16 vCPUs (Intel Xeon).", "Together these used 80 vCPU-minutes."]}}